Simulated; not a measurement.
{"formula": "Sr2Ni3IrAs4", "space_group": "P-4m2", "property": "Bader charges", "method": {"name": "r²SCAN, with Bader's analysis of the density", "program": "our DFT code", "known_error": "In our tests on over 100 crystals, our DFT code's and VASP's mean charges of an element differed by 0.01 e in the median, and by about 0.3 e at most, in perchlorates, where our DFT code's match a calculation with all the electrons."}, "notes": ["Sites are numbered by element in the order of the structure's list, and are given only where an element's atoms differ by 0.05 e or more.", "A Bader charge is not an oxidation state: in a salt it's usually smaller, and in an alloy it also counts how the atoms share the space.", "Our own script averages the atoms' charges, and gives any maximum of the density on a bond between two like atoms of a non-metal or metalloid to those atoms.", "Electrons between the atoms, as in an electride, count as an atom's unless the density has a maximum there.", "The values leave out spin–orbit coupling.", "The remaining notes are on the crystal's structure and ground state.", "r²SCAN can give a metal moments that are too large, or that the real one lacks, and can choose the wrong order."], "caution": "The crystal's structure or ground state is in some doubt; see the notes after the results.", "structure": {"cell": {"a": 4.22, "c": 9.845}, "sites": [["Sr", "2g", 0, 0.5, 0.2562], ["Ni", "1a", 0, 0, 0], ["Ni", "2g", 0, 0.5, 0.6144], ["Ir", "1b", 0.5, 0.5, 0], ["As", "1c", 0.5, 0.5, 0.5], ["As", "1d", 0, 0, 0.5], ["As", "2g", 0, 0.5, 0.8626]], "relaxed_in": "r²SCAN", "starting_structure": "a calculated one from the Alexandria database"}, "values": {"mean_charges_e": {"Sr": 1.38, "Ni": -0.05, "Ir": -0.68, "As": -0.48}, "charges_of_unlike_sites_e": {"Ni1": 0.13, "Ni2": -0.14}, "mean_basin_volumes_Å3": {"Sr": 16.8, "Ni": 13.7, "Ir": 21.6, "As": 19.8}}, "ground_state": {"method": "r²SCAN", "program": "our DFT code", "energy_above_hull_meV_per_atom": 54, "magnetic_order": "antiferromagnetic", "kind_of_order_is_decided_in_this_method": false}, "notes_on_the_results": {"notes": ["The remaining notes are on the crystal's structure and ground state.", "The magnetic order is undecided, since the lowest states are too close to rank with confidence."]}, "run_times": {"this_property": ["Our DFT code, r²SCAN single point with Bader charges (20 atoms, 288 k-points, spin-polarised): 75 s on 16 vCPUs (AMD EPYC)."]}}